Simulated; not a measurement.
{"formula": "Sc2HfS5", "space_group": "Cmcm", "property": "orbital make-up of the electronic states", "method": {"name": "r²SCAN, with Löwdin's projections of the states", "program": "our DFT code", "known_error": "In our tests on 61 crystals, our DFT code and VASP agreed within 0.05 eV on a centre and 1 point on a share nine times in ten, but another choice of orbitals often changes a share by 10 to 60% of itself, and typically moves a centre by 0.1 eV, or by 0.3 for an early metal's d and 0.7 for a metal's p."}, "notes": ["Our DFT code projects the states on free atoms' orbitals, made orthogonal by Löwdin's method, and our own script averages over energy, so counts and shares are approximate.", "A shell's centre is the mean energy of the middle 80% of its filled states, over all its element's atoms, and its marks are the means around their 10% and 90% points. Its count includes its share of the bonds, so a formally empty shell has one too.", "Energies are from the valence-band top, and states are counted down to −17 eV. A shell may have gaps between its marks, so its centre is a mean and needn't be a level. Weight in a distant band can pull a mark far out, and the centre too.", "The shares of the highest filled and the lowest empty state are means over any states that are degenerate with them. Those within 0.3 eV can differ, since a flatter band nearby can outweigh that state.", "The rest of the states lies in shells that aren't named, such as most elements' outer s, or in no orbital, as between the atoms. Most metals' empty p shells aren't projected on, so their neighbours' counts and shares take in part of that weight.", "The d shell of Sc is wide enough to take in part of the neighbours' states, so its weight in the filled states can be too high.", "These states are calculated without spin–orbit coupling, which would split Hf 5d.", "The remaining notes are on the crystal's structure and ground state.", "The gap in r²SCAN is typically 20 to 30% too narrow, by our tests."], "values": {"filled_shells": {"Sc 3d": {"electrons_per_atom": 1.6, "centre_eV": null, "lower_mark_eV": null, "upper_mark_eV": -1.2}, "Hf 5d": {"electrons_per_atom": 2.6, "centre_eV": null, "lower_mark_eV": null, "upper_mark_eV": -1.5}, "S 3p": {"electrons_per_atom": 4.8, "centre_eV": -2.46, "lower_mark_eV": -4.2, "upper_mark_eV": -0.9}}, "shares_within_0.3_eV_of_the_valence_band_top_percent": {"S 3p": 87, "Sc 3d": 8, "Hf 5d": 2, "the rest": 3}, "shares_within_0.3_eV_of_the_conduction_band_bottom_percent": {"Sc 3d": 59, "Hf 5d": 27, "S 3p": 7, "the rest": 7}, "shares_of_the_highest_filled_state_percent": {"S 3p": 90, "Sc 3d": 7, "Hf 5d": 1, "the rest": 2}, "shares_of_the_lowest_empty_state_percent": {"Sc 3d": 64, "Hf 5d": 22, "S 3p": 6, "the rest": 8}}, "structure": {"cell": {"a": 5.012, "b": 12.272, "c": 12.311}, "sites": [["Sc", "8f", 0, 0.1458, 0.0545], ["Hf", "4c", 0, 0.7997, 0.25], ["S", "4c", 0, 0.2482, 0.25], ["S", "8f", 0, 0.0474, 0.6216], ["S", "8f", 0, 0.3186, 0.5742]], "relaxed_in": "r²SCAN", "starting_structure": "a calculated one from the Alexandria database"}, "ground_state": {"method": "r²SCAN", "program": "our DFT code", "energy_above_hull_meV_per_atom": 76, "magnetic_order": "none"}, "notes_on_the_results": {"notes": ["Part of Sc 3d lies far down, among the s bands, which pull its lower mark down to −9.3 eV, and can pull its centre too, which comes out at −2.94 eV, so neither is given as a value.", "Part of Hf 5d lies far down, among the s bands, which pull its lower mark down to −11.5 eV, and can pull its centre too, which comes out at −3.90 eV, so neither is given as a value."]}, "run_times": {"this_property": ["Our DFT code, r²SCAN single point with density of states (16 atoms, 108 k-points, 720-point k-mesh for the density of states): 33 s on 16 vCPUs (AMD EPYC)."]}}